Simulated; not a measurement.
{"formula": "Mg2Ag3Al", "space_group": "Cmcm", "property": "optical response and colour of a metal", "method": {"name": "r²SCAN", "program": "dft", "known_error": "In our tests on 21 metals, its reflectance near 633 nm missed the measured one by 4 percentage points in the median, but by 19 to 28 in copper, TiN and AuAl₂, and in an earlier test by 38 in VN."}, "notes": ["The spectrum is that of independent particles, without local fields or spin–orbit coupling. The free electrons' damping isn't calculated, but taken as 0.1 eV. The transitions between bands are smeared by 0.1 eV, and their lifetimes, which would smooth peaks and dips, are left out.", "A reflectance is a flat surface's at normal incidence, and the colour is that of its mirror reflection in daylight. They and ε are means over polarisations. The film is free-standing and has that mean ε, and the sunlight is AM1.5G. The sphere is far smaller than the wavelength, and a value for a range is a mean over photon energy. The dip is the lowest clear local minimum from 390 to 750 nm, and its place is only rough.", "r²SCAN puts the filled d bands of Ag too high, so any transitions from them begin too low, in a true metal by some tenths of an eV.", "The lowest plasmon is taken as the first energy at which ε₁ rises through zero with an ε₂ under 2, or under 5 if that zero is sharp. The strongest peak of energy loss can lie far higher. Over 8 eV ε₁ often grazes zero, so the plasmon can be many eV wide, and another zero could have counted. Its energy hasn't been tested against measurement."], "caution": "The crystal's structure or ground state is in some doubt; see the notes after the results.", "values": {"unscreened_plasma_energy_of_free_electrons_eV": 7.12, "least_unscreened_plasma_energy_over_polarisations_eV": 6.71, "polarisation_of_plasmon_and_onset": "along c", "lowest_plasmon_eV": 10.8, "interband_onset_eV": null, "reflectance_percent": {"450 nm": 72, "550 nm": 67, "633 nm": 61, "650 nm": 59}, "permittivity_at_633_nm": {"ε1": -4.7, "ε2": 25}, "dip_in_reflectance": {"wavelength_nm": 700, "reflectance_percent": 56}, "interband_ε2": {"0.5 eV": 49, "0.75 eV": 26, "1 eV": 17, "1.25 eV": 14, "1.5 eV": 14, "2 eV": 25, "3 eV": 9.5, "5 eV": 2.5}, "plasmonic_quality_−ε1/ε2_at_633_nm": 0.19, "colour_CIELAB": {"L*": 85, "a*": -2, "b*": -4, "C*": 5}, "sunlight_absorbed_by_an_opaque_piece_percent": 27, "daylight_through_a_10_nm_film_percent": 17, "width_of_hyperbolic_range_eV": 0.0, "absorption_of_a_small_sphere_in_water_um2_per_um3": {"400 to 700 nm": 12, "700 to 1350 nm": 5.2}, "mean_interband_ε2_from_800_to_2500_nm": 21}, "structure": {"cell": {"a": 9.073, "b": 5.195, "c": 8.987}, "sites": [["Mg", "8g", 0.1675, 0.1635, 0.25], ["Ag", "4a", 0, 0, 0], ["Ag", "8e", 0.3388, 0, 0], ["Al", "4c", 0, 0.6652, 0.25]], "relaxed_in": "r²SCAN", "starting_structure": "a calculated one from the Alexandria database"}, "ground_state": {"method": "r²SCAN", "program": "dft", "energy_above_hull_meV_per_atom": 76, "magnetic_order": "none"}, "notes_on_the_results": {"notes": ["The free electrons' plasma energy is 7.12 eV (6.7 along a, 6.9 along b and 7.7 along c). The plasmon is given for light polarised along c, where the crystal conducts best. With the transitions between bands, the lowest plasmon lies at 10.80 eV, where that polarisation's ε₁ rises through zero and ε₂, with the free electrons' part, is 1.1.", "Up to 8 eV, the mean ε₂ of the transitions between bands has a local peak of 25 at 2.0 eV. For light polarised along c, the ε₂ of the transitions between bands is already over 1 at 0.3 eV, the lowest energy that is looked at, so no onset is given. A clear window, in which it stays under 1 just above the plasmon, is looked for only where the plasmon lies under 5 eV.", "At 633 nm, depending on the polarisation, it reflects 59% along a, 61% along b and 63% along c, a contrast of 4 points.", "Between 0.5 and 5 eV, a small sphere of it in water absorbs with its most prominent peak at 1.70 eV, where its cross-section for each volume is 11 μm² per μm³ and ε is −5.7 + 15i for the polarisation that absorbs most. By 5 eV that cross-section has risen further, to 207. The sphere's plasmon needs ε₁ near −3.5 and a small ε₂.", "The remaining notes are on the crystal's structure and ground state.", "Another structure of this formula, one from Alexandria in space group Cmmm, lies 64 meV per atom below the crystal."]}, "run_times": {"this_property": ["r²SCAN single point with independent-particle optics (12 atoms, 320 k-points, 160-point k-mesh for the optics, 145 bands, k·p interpolation between the k-points): 2.6 min on 4 vCPUs (Intel Xeon)."]}}